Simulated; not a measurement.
{"formula": "Ba2EuNbO6", "space_group": "Fm-3m", "property": "magnetic ordering temperature, exchange couplings and magnons", "method": {"name": "r²SCAN+U (U = 5.4 eV on Eu) linear response, with a classical Monte Carlo", "program": "The DFT code and UppASD 6.0.2", "known_error": "Our tests had too few crystals with such spins to give its error."}, "notes": ["These values belong to the calculated collinear order, which may well not be the real one, and another order would have others.", "The spins are turned slightly, with all the electrons free to relax, and the energy is mapped on E = −Σ J e·e over pairs of unit vectors, so a positive J favours parallel spins.", "The response is on a k-mesh of 125 points, with 112 empty bands and a smearing of 0.05 eV.", "The Curie–Weiss temperature is much rougher than an ordering temperature, and can have the wrong sign where couplings compete.", "With the same couplings, quantum spins S would have mean-field and Curie–Weiss temperatures (S + 1)/S times as large as these classical ones.", "The model leaves out the spins' dipolar energy, which matters where they order at a few kelvin.", "With a U the couplings and magnons may still be too strong. Classical spins order too low, which can hide that in the temperature.", "The remaining notes are on the crystal's structure and ground state.", "A real form can lie above another if it is made at high pressure or temperature. DFT can also misrank two forms, as r²SCAN puts rutile above anatase, and hcp Co above bcc.", "r²SCAN puts Eu's filled 4f levels too high, which narrows the gap of a compound of divalent Eu or closes it, and its volume can be 5% too small. It also binds trivalent Eu too weakly, by about 0.6 eV for each Eu atom beyond its usual error, in our test against measurement.", "Beside the open 4f shell of trivalent Ce, Eu or Yb, the gap in r²SCAN usually opens at the 4f levels, and was 4 to 8 times too narrow in our tests on five oxides.", "r²SCAN can choose the wrong magnetic order, or give one to a crystal that really has none."], "caution": "Some of these results are doubtful; see the notes after them.", "structure": {"cell": {"a": 8.538}, "sites": [["Ba", "8c", 0.25, 0.25, 0.25], ["Eu", "4a", 0, 0, 0], ["Nb", "4b", 0.5, 0.5, 0.5], ["O", "24e", 0.2665, 0, 0]], "relaxed_in": "r²SCAN", "starting_structure": "a calculated one from the Materials Project"}, "values": {"curie_temperature_K": null}, "ground_state": {"method": "r²SCAN", "program": "dft", "energy_above_hull_meV_per_atom": 7, "magnetic_order": "ferromagnetic", "kind_of_order_is_decided_in_this_method": false}, "notes_on_the_results": {"notes": ["None of the figures below is given as a value, since its Eu has the moment of the trivalent ion, whose real orbital moment cancels its spin, so that the real crystal may lack the model's spins on Eu.", "In this calculation it is an insulator. Its spins are Eu 6.00 μB, with what they induce around them.", "The chief couplings in meV, each with the first atom's number of such neighbours: Eu–Eu +0.01 (12 at 6.04 Å), −0.04 (6 at 8.54 Å).", "All of one atom's couplings add up to: Eu −0.07 meV. The model fades them out between 7 and 14 Å, and each sum is of the faded ones, though the chief couplings are given whole.", "Cooled in UppASD, the model ends in a spiral or canted state, 0.15 meV per spin below this order. In that state the Eu–Eu pairs at 6.04 Å that are parallel in this order have a mean cosine of 0.00, and the Eu–Eu pairs at 8.54 Å that are parallel in this order have a mean cosine of −1.00.", "In a classical Monte Carlo (UppASD) the cooled state orders at 0.65 K, against 0.91 K in mean field. That state isn't the collinear order that was calculated. Couplings from small turns may not hold so far from the calculated order, so they suggest only that turning some spins would lower it. The order's stiffness depends on distant couplings, which fade out of the model between 7 and 14 Å, so the Monte Carlo's figure is rough. The Curie–Weiss temperature is −0.26 K for these classical spins.", "In our tests this response put near neighbours' couplings up to about 4 meV too far in favour of the order that it started from. With couplings as weak as these, that can decide whether the order is stable, and raise its temperature and its magnons' energies and speeds.", "The remaining notes are on the crystal's structure and ground state.", "The crystal lies 7 meV per atom above another structure of this formula, one from the Materials Project in space group I4/m.", "Its Eu has a moment of about 6 μB, which marks it as trivalent, or nearly so. The real trivalent ion has no moment in its ground state, since its orbital moment, which is left out here, cancels its spin. r²SCAN also puts its one empty majority-spin 4f level at or just above the Fermi level, which closes any real gap or makes it far too narrow.", "The magnetic order is undecided, since the lowest states are too close to rank with confidence.", "The gap depends on the order: in r²SCAN and on the same k-points, another state, with opposed spins and no net moment, has a gap that is 0.06 eV wider.", "A distortion to a lower symmetry strains the crystal by up to 0.5% and shifts atoms by up to 0.01 Å, which is averaged out in the structure that is given."]}, "run_times": {"this_property": ["r²SCAN+U single point (10 atoms, 98 k-points, spin-polarised, light settings): 9 s on 4 vCPUs (AMD EPYC).", "r²SCAN+U single point with exchange couplings (10 atoms, 5×5×5 k-mesh, spin-polarised): 61 s on 16 vCPUs (AMD EPYC).", "UppASD, classical Heisenberg Monte Carlo temperature scan with the model's ground state (1 spin and 39 couplings per cell, supercells of some thousands of spins): 25 s on 16 vCPUs (Intel Xeon).", "Together these used 24 vCPU-minutes."]}}